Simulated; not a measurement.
{"formula": "Bi12RuO20", "space_group": "I23", "property": "effective masses", "method": {"name": "r²SCAN without spin–orbit coupling or phonons, as the bare bands' conductivity masses, averaged over each edge's carriers at 300 K", "program": "The DFT code and BoltzTraP2 26.3.1"}, "notes": ["The distance to the next band is the least at one k-point, among the states within 0.1 eV of the edge.", "Spin–orbit coupling on its heavy atoms can change the masses markedly.", "The remaining notes are on the crystal's structure and ground state.", "The gap in r²SCAN is typically 20 to 30% too narrow, by our tests.", "With spin–orbit coupling a gap in r²SCAN is usually too narrow, so it needn't be nearer the real one than the gap without."], "caution": "Some of these results are doubtful; see the notes after them.", "structure": {"cell": {"a": 10.234}, "sites": [["Bi", "24f", 0.0166, 0.176, 0.3199], ["Ru", "2a", 0, 0, 0], ["O", "8c", 0.192, 0.192, 0.192], ["O", "8c", 0.3938, 0.3938, 0.3938], ["O", "24f", 0.0117, 0.3663, 0.7458]], "relaxed_in": "r²SCAN", "starting_structure": "a calculated one from the Materials Project"}, "values": {"electron_mass_mₑ": 1.0, "electron_density_of_states_mass_mₑ": 2.7, "effective_density_of_conduction_states_at_300_K_per_cm3": 1.1e+20, "conduction_bottom_at": "H", "distance_to_the_next_conduction_band_eV": 0.0, "hole_mass_mₑ": 7.7, "hole_density_of_states_mass_mₑ": 11, "effective_density_of_valence_states_at_300_K_per_cm3": 9.5e+20, "valence_top_at": "P", "distance_to_the_next_valence_band_eV": 0.0}, "ground_state": {"method": "r²SCAN", "program": "dft", "energy_above_hull_meV_per_atom": 41, "magnetic_order": "none"}, "notes_on_the_results": {"notes": ["Two bands meet at the conduction bottom.", "The remaining notes are on the crystal's structure and ground state.", "One compound that might be among its lowest competing phases, Bi₁₅Ru₁₆O₅₅ (from the Materials Project, space group Cm, with 172 atoms in its primitive cell), went uncalculated, so the energy above the hull may be too low.", "The ground state's band edges weren't searched for again with spin–orbit coupling, so its gap with that may be too wide."], "on_the_method": {"known_error": "We have no test on bands as narrow as its holes', whose masses depend strongly on the functional, and whose real carriers often hop as small polarons."}}, "run_times": {"this_property": ["r²SCAN single point with band energies, 3 runs (33 atoms, 3×3×3 k-mesh): from 28 s (bands at 11 k-points) to 56 s (bands at 40 k-points) on 4 vCPUs (Intel Xeon), summing to 1.9 min.", "r²SCAN single point with band energies, 4 runs (33 atoms, 3×3×3 k-mesh): from 33 s (bands at 78 k-points) to 1.7 min (bands at 320 k-points) on 16 vCPUs (AMD EPYC), summing to 4.6 min.", "BoltzTraP2, band interpolation and Boltzmann transport (33 atoms, 8 bands, 274 irreducible k-points): 12 s on 4 vCPUs (Intel Xeon).", "Together these used 82 vCPU-minutes."]}}